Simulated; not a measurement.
{"formula": "K2NaPuBr6", "space_group": "P2_1/c", "property": "relaxed structure and formation energy", "method": {"name": "r²SCAN+rVV10", "program": "dft", "known_error": "On compounds of Pa to Cm in our tests, with or without rVV10, it missed over 50 measured formation enthalpies by 0.07 to 0.08 eV per atom and 147 volumes by 2.2% on average."}, "notes": ["A learned potential took the relaxation's first steps, and DFT finished it. No distortion of lower symmetry was looked for, except any that an order of spins or orbitals brings, so the crystal may be unstable against one.", "The values with spin–orbit coupling rest on a further run, with no atom moved and the spins started along c. All the others leave it out. With Pa to Cm we haven't tested the coupling's effect on the formation energy against measurement, and it can differ much between functionals and between programs.", "The hull is built from a list of measured and predicted phases of these elements, in the same method. Most of those were relaxed by a learned potential and then loosely by DFT, which in a few left the potential's cell as it was.", "In our tests the cohesive energies of Th to Cm missed by up to 1 eV per atom.", "The density takes Pu's mass number as 244.", "A label such as Br1 counts that element's sites, in the structure's order.", "The formation energy is relative to bcc K, bcc Na, distorted δ-Pu (not its usual form, antiferromagnetic in r²SCAN+rVV10, unlike the real metal) and solid Br₂.", "Our list of phases has no other structure of this formula, so none was compared.", "A partly filled 5f shell has several states in r²SCAN, and a calculation can end in one that is up to 0.1 eV per atom above the lowest, with another gap and another ranking of the magnetic orders.", "The moments on plutonium are the spins alone, without the orbital moment, which opposes the spin and is usually as large or larger. The real moments on plutonium, and their order, may be quite different, or they may vanish. With five 5f electrons plutonium's real moment is about 1 μB at most, and with six it is zero, so a larger spin here doesn't mean a larger real moment.", "Plutonium has no stable isotope, so this crystal is radioactive.", "With spin–orbit coupling a gap in r²SCAN+rVV10 is usually too narrow, so it needn't be nearer the real one than the gap without.", "r²SCAN+rVV10 can choose the wrong magnetic order, or give one to a crystal that really has none."], "caution": "Some of these results are doubtful; see the notes after them.", "values": {"formation_energy_eV_per_atom": -1.942, "energy_above_hull_meV_per_atom": 28, "cohesive_energy_eV_per_atom": 3.5, "band_gap_eV": 1.1, "gap_is_direct": true, "least_direct_gap_eV": 1.1, "density_g_per_cm3": 4.18, "volume_Å3_per_atom": 32.78, "magnetic_order": "ferromagnetic", "kind_of_order_is_decided_in_this_method": false, "net_moment_μB_per_formula_unit": 5.0, "formation_energy_with_spin_orbit_eV_per_atom": -1.929, "band_gap_with_spin_orbit_eV": 0.87, "dimensions_of_bonding": 3, "is_polar": false, "nearest_neighbours_Å": {"Pu–Br": 2.85, "Na–Br": 2.9, "K–Br": 3.26}, "neighbours": {"K": "8 Br at 3.26 to 3.87 Å [1 more Br at 4.45 Å]", "Na": "6 Br (2 at 2.90, 2 at 2.93 and 2 at 2.94 Å) [NaBr₆ octahedron]", "Pu": "6 Br (2 at 2.85, 2 at 2.87 and 2 at 2.88 Å) [PuBr₆ octahedron]", "Br1": "1 Pu at 2.88 Å, 1 Na at 2.93 Å and 3 K (1 at 3.27, 1 at 3.45 and 1 at 3.74 Å)", "Br2": "1 Pu at 2.87 Å, 1 Na at 2.94 Å and 3 K (1 at 3.30, 1 at 3.47 and 1 at 3.87 Å)", "Br3": "1 Pu at 2.85 Å, 1 Na at 2.90 Å and 2 K at 3.26 Å"}, "lowest_mixture_of_other_formulas": [{"formula": "K2PuBr5", "space_group": "Pnma", "share_of_atoms": 0.8, "formation_energy_eV_per_atom": -2.012, "structure_is_by_analogy": true}, {"formula": "NaBr", "space_group": "Fm-3m", "share_of_atoms": 0.2, "formation_energy_eV_per_atom": -1.8, "structure_is_from": "the Materials Project"}], "energy_above_that_mixture_meV_per_atom": 28}, "structure": {"cell": {"a": 7.433, "b": 8.102, "c": 13.03, "beta": 123.32}, "sites": [["K", "4e", 0.2111, 0.0903, 0.747], ["Na", "2a", 0, 0, 0], ["Pu", "2d", 0.5, 0, 0.5], ["Br", "4e", 0.1266, 0.1884, 0.4429], ["Br", "4e", 0.2655, 0.6962, 0.4421], ["Br", "4e", 0.3695, 0.0334, 0.2502]], "relaxed_in": "r²SCAN+rVV10", "before_relaxation": {"source": "a calculated one from the Alexandria database", "space_group": "P2_1/c", "cell": {"a": 7.703, "b": 8.218, "c": 13.5, "beta": 124.27}, "sites": [["K", "4e", 0.2206, 0.0776, 0.7487], ["Na", "2a", 0, 0, 0], ["Pu", "2d", 0.5, 0, 0.5], ["Br", "4e", 0.1418, 0.1926, 0.4423], ["Br", "4e", 0.2603, 0.7037, 0.4444], ["Br", "4e", 0.3669, 0.0375, 0.2546]]}}, "notes_on_the_results": {"notes": ["Through its 6 Br, Na shares corners with 6 Pu. Through its 6 Br, Pu shares corners with 6 Na. That count leaves out K.", "The magnetic order is undecided, since the lowest states are too close to rank with confidence.", "The band gap is direct, at the zone-boundary point k = (0, 0.5, 0.5). Both edges of the gap belong to the majority spin. r²SCAN puts the filled 5f levels of plutonium too high and the empty ones too low, so the real gap may be much wider than r²SCAN's, as it was by 1.5 to 2 eV in our tests of three dioxides. Here k is in the reciprocal axes of the conventional cell."]}, "run_times": {"relaxation_and_ground_state": ["The learned potential PET-OMat, first guess at the structure, which DFT may not use (20 atoms): 8 s on 4 vCPUs (AMD EPYC).", "r²SCAN+rVV10 single point, 14 runs (spin-polarised): from 18 s (20 atoms, 16 k-points, light settings) to 18 min (20 atoms, 64 k-points) on 16 vCPUs, summing to 74 min.", "r²SCAN+rVV10 relaxation (20 atoms, 18 k-points, spin-polarised, 6 steps): 8.9 min on 16 vCPUs (Intel Xeon).", "r²SCAN+rVV10 relaxation (40 atoms, 12 k-points, spin-polarised, 2 steps): 12 min on 32 vCPUs (Intel Xeon).", "r²SCAN+rVV10 relaxation, with its SCF unconverged (40 atoms, 12 k-points, spin-polarised): 2.6 min on 16 vCPUs (AMD EPYC).", "r²SCAN+rVV10 single point with band energies, 3 runs (20 atoms, spin-polarised): from 4.4 min (64 k-points, bands at 47 k-points) to 4.7 min (12 k-points, bands at 17 k-points) on 16 vCPUs, summing to 14 min.", "r²SCAN+rVV10+SOC single point with band energies, 2 runs (20 atoms, 12 k-points): 10 min (bands at 17 k-points) and 23 min (with a search for the band edges over many further k-points) on 16 vCPUs (Intel Xeon).", "Together these used 42 vCPU-hours."]}}